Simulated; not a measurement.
{"formula": "CaBiGaB2O7", "space_group": "Cmm2", "property": "Seebeck coefficient against doping and temperature", "of": {"carriers": "electrons"}, "method": {"name": "Boltzmann equation at a constant relaxation time, on HSE06's bands with spin–orbit coupling, as our own script fitted them to its levels and r²SCAN's", "program": "The DFT code and BoltzTraP2 26.3.1", "known_error": "In our only tests with gaps over 1 eV in r²SCAN, on three oxides and TiCoSb, whose gaps reach 2.2 eV, it fell short of all 14 measured coefficients, typically by a third."}, "notes": ["BoltzTraP2 interpolated the bands from 109 k-points that symmetry leaves distinct, and misses further points near the edges by about 1 meV.", "Each mass is that of one parabolic band with as many electrons and the same conductivity or Seebeck coefficient.", "The values without an axis are for grains of all orientations side by side.", "While one sign of carrier conducts, the coefficient depends on how the relaxation time changes with energy, and not on its length. The second set of values has scattering in proportion to the density of states, which in doped crystals missed measurements by more, nearly always falling short, and sometimes had the wrong sign.", "The highest power factor is sought among the dopings of 10¹⁷ to 10²¹ per cm³ that give the coefficient the carriers' own sign, and leave the Fermi level within 0.5 eV of the gap.", "Doping only moves the Fermi level in the static crystal's bands, which is crude at 10²¹ per cm³. Phonon drag and polarons are left out, and whether the crystal can be so doped or so heated isn't calculated.", "The remaining notes are on the crystal's structure and ground state.", "With spin–orbit coupling a gap in r²SCAN is usually too narrow, so it needn't be nearer the real one than the gap without."], "values": {"net_doping_per_cm3": [1e+18, 1e+19, 1e+20, 1e+21], "seebeck_coefficient_microvolt_per_K": {"300 K": [-571, -375, -197, -83], "600 K": [-692, -494, -299, -122], "900 K": [-734, -536, -338, -143]}, "seebeck_coefficient_with_scattering_by_density_of_states_microvolt_per_K": {"300 K": [-486, -289, -107, 11], "600 K": [-601, -403, -209, -44], "900 K": [-664, -466, -269, -86]}, "seebeck_coefficient_by_axis_microvolt_per_K": {"a": {"300 K": [-572, -376, -196, -79], "600 K": [-692, -494, -300, -125], "900 K": [-737, -538, -341, -147]}, "b": {"300 K": [-574, -378, -204, -98], "600 K": [-702, -504, -310, -132], "900 K": [-742, -543, -346, -149]}, "c": {"300 K": [-569, -372, -194, -75], "600 K": [-684, -486, -292, -113], "900 K": [-727, -529, -331, -136]}}, "conductivity_over_relaxation_time_1e18_per_ohm_m_s": {"300 K": [0.014, 0.14, 1.2, 7.2], "600 K": [0.0076, 0.076, 0.73, 5.3], "900 K": [0.005, 0.05, 0.49, 3.9]}, "conductivity_over_relaxation_time_by_axis_1e18_per_ohm_m_s": {"a": {"300 K": [0.013, 0.13, 1.2, 6.7], "600 K": [0.0072, 0.072, 0.68, 5.0], "900 K": [0.0048, 0.048, 0.46, 3.7]}, "b": {"300 K": [0.01, 0.1, 0.93, 6.1], "600 K": [0.0062, 0.062, 0.59, 4.6], "900 K": [0.0043, 0.043, 0.42, 3.5]}, "c": {"300 K": [0.018, 0.18, 1.6, 9.0], "600 K": [0.0095, 0.095, 0.9, 6.3], "900 K": [0.0061, 0.061, 0.59, 4.6]}}, "fermi_level_above_the_conduction_band_bottom_eV": {"300 K": [-0.1, -0.04, 0.02, 0.12], "600 K": [-0.29, -0.17, -0.05, 0.09], "900 K": [-0.51, -0.33, -0.15, 0.05]}, "conductivity_mass_in_electron_masses": {"300 K": [2.1, 2.1, 2.3, 3.9], "600 K": [3.7, 3.7, 3.9, 5.3], "900 K": [5.6, 5.6, 5.7, 7.2]}, "seebeck_mass_in_electron_masses": {"300 K": [1.8, 1.8, 2.0, 2.9], "600 K": [2.3, 2.3, 2.4, 2.3], "900 K": [2.2, 2.2, 2.1, 1.9]}, "highest_power_factor_over_relaxation_time_1e10_W_per_m_K2_s": {"300 K": 5.7, "600 K": 9.3, "900 K": 9.0}, "doping_at_that_power_factor_per_cm3": {"300 K": 4e+20, "600 K": 5e+20, "900 K": 5e+20}, "seebeck_coefficient_at_that_power_factor_microvolt_per_K": {"300 K": -118, "600 K": -179, "900 K": -196}, "gap_of_these_bands_eV": 4.29}, "structure": {"cell": {"a": 10.483, "b": 10.482, "c": 4.794}, "sites": [["Ca", "4e", 0, 0.1622, 0], ["Bi", "4d", 0.3326, 0, 0.0084], ["Ga", "4c", 0.25, 0.25, 0.5054], ["B", "4d", 0.1311, 0, 0.4488], ["B", "4e", 0, 0.3646, 0.5611], ["O", "2a", 0, 0, 0.3476], ["O", "2b", 0, 0.5, 0.6568], ["O", "4d", 0.1448, 0, 0.7445], ["O", "4e", 0, 0.3501, 0.2695], ["O", "8f", 0.1146, 0.3068, 0.7131], ["O", "8f", 0.1923, 0.1141, 0.2986]], "relaxed_in": "r²SCAN", "starting_structure": "a calculated one from the Materials Project"}, "ground_state": {"method": "r²SCAN", "program": "dft", "energy_above_hull_meV_per_atom": 2, "magnetic_order": "none"}, "notes_on_the_results": {"notes": ["The bands are r²SCAN's, corrected by a fit to HSE06's own levels at 38 k-points. Near the edges the fit misses a point that is left out of it by about 2 meV, on average.", "The bands have a gap of 4.29 eV, against a gap of 3.52 eV in r²SCAN with spin–orbit coupling.", "Within 0.3 eV of their bottom, the conduction bands have minima at the zone-boundary point k = (0, 0, 0.5) (one valley) and at a point near k = (0.02, 0.77, 0) (2 valleys, in one spin–orbit branch, 0.08 eV higher). Here k is in the reciprocal axes of the conventional cell. Valleys with a barrier of under 15 meV between them count as one. Where the coupling parts the spins, a valley that is named for a point may lie beside it.", "The remaining notes are on the crystal's structure and ground state.", "Without spin–orbit coupling, a wide gap in r²SCAN of an oxide of Bi is typically within about 10% of the measured edge of absorption."]}, "run_times": {"this_property": ["r²SCAN+SOC single point with band energies, 7 runs (24 atoms, 45 k-points): from 14 s (bands at 5 k-points) to 60 s (bands at 50 k-points) on 16 vCPUs (AMD EPYC), summing to 4.1 min.", "Gaussian-process model of a hybrid's correction to the bands, 3 runs: 1 to 2 s each on 4 vCPUs (AMD EPYC), summing to 4 s.", "HSE06+SOC single point with band energies, 3 runs (24 atoms, 16 k-points, light settings): from 1.8 min (bands at 9 k-points) to 2.5 min (bands at 12 k-points) on 32 vCPUs (AMD EPYC), summing to 6.2 min.", "BoltzTraP2, band interpolation and Boltzmann transport (24 atoms, 16 bands, 109 irreducible k-points): 5 s on 4 vCPUs (AMD EPYC).", "BoltzTraP2, band interpolation and search for valleys (24 atoms, 16 bands, 109 irreducible k-points): 2 s on 4 vCPUs (AMD EPYC).", "Together these used 4.4 vCPU-hours."]}}